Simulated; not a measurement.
{"formula": "Cs3Sr2PuO6", "space_group": "C2/m", "property": "relaxed structure and formation energy", "method": {"name": "r²SCAN+U (U = 1 eV on Pu)", "program": "dft", "known_error": "On 18 oxides and halides of Np and Pu in our tests, each left out of the fit of its elements' energies, it missed measured formation enthalpies by 0.04 eV per atom on average, but, partly against estimated enthalpies, it put some halides 0.05 to 0.27 too low."}, "notes": ["A learned potential took the relaxation's first steps, and DFT finished it. No distortion of lower symmetry was looked for, except any that an order of spins or orbitals brings, so the crystal may be unstable against one.", "The values with spin–orbit coupling rest on a further run, with no atom moved and the spins started along c. All the others leave it out.", "The hull is built from a list of measured and predicted phases of these elements, in the same method. Most of those were relaxed by a learned potential and then loosely by DFT, which in a few left the potential's cell as it was.", "The energies of the metals with a U, and of O₂, F₂ and Cl₂, each have a shift that is fitted to measured formation enthalpies.", "The density takes Pu's mass number as 244.", "A label such as Cs1 counts that element's sites, in the structure's order.", "The formation energy is relative to bcc Cs, fcc Sr (ferromagnetic in r²SCAN, unlike the real metal; the moments lower that metal by about 8 meV per Sr atom), Pu's fitted energy and O₂'s fitted energy.", "Our list of phases has no other structure of this formula, so none was compared.", "The moments on plutonium are the spins alone, without the orbital moment, which opposes the spin and is usually as large or larger. The real moments on plutonium, and their order, may be quite different, or they may vanish.", "Plutonium has no stable isotope, so this crystal is radioactive.", "The formation energy isn't corrected for spin–orbit coupling.", "In our tests on NpO₂ and PuO₂, the gap in r²SCAN+U was 0.9 to 1.4 eV too narrow (against the measured gaps in McCleskey et al., J. Appl. Phys. 113, 013515, 2013).", "r²SCAN+U can choose the wrong magnetic order, or give one to a crystal that really has none."], "caution": "Some of these results are doubtful; see the notes after them.", "structure": {"cell": {"a": 6.39, "b": 11.055, "c": 7.146, "beta": 107.13}, "sites": [["Cs", "2a", 0, 0, 0], ["Cs", "4g", 0, 0.331, 0], ["Sr", "4h", 0, 0.1664, 0.5], ["Pu", "2d", 0, 0.5, 0.5], ["O", "4i", 0.2698, 0, 0.6753], ["O", "8j", 0.201, 0.3563, 0.6705]], "relaxed_in": "r²SCAN+U (U = 1 eV on Pu)", "before_relaxation": {"source": "a calculated one from the Alexandria database", "space_group": "C2/m", "cell": {"a": 6.441, "b": 11.138, "c": 7.195, "beta": 107.11}, "sites": [["Cs", "2a", 0, 0, 0], ["Cs", "4g", 0, 0.3318, 0], ["Sr", "4h", 0, 0.1662, 0.5], ["Pu", "2d", 0, 0.5, 0.5], ["O", "4i", 0.2701, 0, 0.6756], ["O", "8j", 0.1999, 0.3572, 0.6698]]}}, "values": {"formation_energy_eV_per_atom": -2.549, "energy_above_hull_meV_per_atom": 0, "band_gap_eV": 1.88, "gap_is_direct": false, "least_direct_gap_eV": 1.9, "density_g_per_cm3": 6.29, "volume_Å3_per_atom": 20.1, "magnetic_order": "ferromagnetic", "kind_of_order_is_decided_in_this_method": false, "net_moment_μB_per_formula_unit": 3.0, "band_gap_with_spin_orbit_eV": 1.89, "dimensions_of_bonding": 3, "is_polar": false, "nearest_neighbours_Å": {"Pu–O": 2.18, "Sr–O": 2.56, "Cs–O": 3.0}, "neighbours": {"Cs1": "6 O (4 at 3.01 and 2 at 3.27 Å)", "Cs2": "6 O (2 at 3.00, 2 at 3.01 and 2 at 3.29 Å)", "Sr": "6 O (2 at 2.56, 2 at 2.57 and 2 at 2.58 Å) [SrO₆ octahedron, angles 71 to 101°]", "Pu": "6 O (4 at 2.18 and 2 at 2.20 Å) [PuO₆ octahedron, angles 86 to 94°]", "O1": "1 Pu at 2.20 Å, 2 Sr at 2.58 Å and 3 Cs (2 at 3.00 and 1 at 3.27 Å)", "O2": "1 Pu at 2.18 Å, 2 Sr at 2.56 and 2.57 Å and 3 Cs (2 at 3.01 and 1 at 3.29 Å)"}, "shortest_distances_of_other_pairs_Å": {"Cs–Cs": 3.66, "Sr–Sr": 3.68, "Sr–Pu": 3.69}, "lowest_mixture_of_other_formulas": [{"formula": "Cs6PuO6", "space_group": "R-3", "share_of_atoms": 0.542, "formation_energy_eV_per_atom": -1.933, "structure_is_by_analogy": true}, {"formula": "Sr2PuO4", "space_group": "Pbam", "share_of_atoms": 0.292, "formation_energy_eV_per_atom": -3.325, "structure_is_by_analogy": true}, {"formula": "SrO", "space_group": "Fm-3m", "share_of_atoms": 0.167, "formation_energy_eV_per_atom": -3.05, "structure_is_from": "the Materials Project"}], "energy_above_that_mixture_meV_per_atom": -24}, "notes_on_the_results": {"notes": ["Another state ties with parallel spins, which are shown by convention.", "The lowest orders that were compared lie within 1 meV per magnetic atom of each other, so in this method the crystal would order only below about 10 K, if at all, unless other pairs of spins couple more strongly.", "Through its 6 O, Sr shares edges with 3 Sr and 3 Pu. Through its 6 O, Pu shares edges with 6 Sr. That count leaves out Cs.", "The relaxed crystal is itself among the listed phases, one from Alexandria.", "The magnetic order is undecided, since the lowest states are too close to rank with confidence.", "The gap depends on the order: in r²SCAN+U and on the same k-points, another state, with opposed spins and no net moment, has a gap that is 0.07 eV wider.", "Occupations of the f shells' natural orbitals, out of 1 for each spin, with U = 1 eV on Pu: Pu, majority 0.99 × 3, 0.32, 0.31, 0.30, 0.00 and minority 0.21, 0.19 × 2, 0.07 × 3, 0.00. These 5f orbitals are found without spin–orbit coupling, which would mix them, so the real states are combinations of them.", "The electrons with a U may settle in several states, and this is the lowest that a search found in this cell.", "The band gap is indirect, from the zone-boundary point k = (0.5, 0.5, −0.5) to the zone-boundary point k = (0.5, 0.5, 0). Both edges of the gap belong to the majority spin. The least direct gap within one spin lies at the zone-boundary point k = (0.5, 0.5, −0.5). Here k is in the reciprocal axes of the conventional cell."]}, "run_times": {"relaxation_and_ground_state": ["The learned potential PET-OMat, first guess at the structure, which DFT may not use (12 atoms): 10 s on 4 vCPUs (Intel Xeon).", "r²SCAN+U single point, 11 runs: from 10 s (12 atoms, 36 k-points, light settings) to 84 s (24 atoms, 20 k-points, spin-polarised, light settings) on 4 vCPUs, summing to 6.1 min.", "r²SCAN+U single point, 5 runs (spin-polarised): from 23 s (24 atoms, 18 k-points, light settings) to 1.7 min (24 atoms, 80 k-points) on 16 vCPUs (Intel Xeon), summing to 4.0 min.", "r²SCAN+U search for the lowest filling of the orbitals, 2 runs (12 atoms, 18 k-points, spin-polarised, light settings): 11 s to 2.0 min each on 4 vCPUs.", "r²SCAN+U relaxation (12 atoms, 36 k-points, spin-polarised, 7 steps): 32 s on 16 vCPUs (Intel Xeon).", "r²SCAN+U single point with band energies, 2 runs (12 atoms, 160 k-points, spin-polarised): 48 s (bands at 66 k-points) and 60 s (bands at 112 k-points) on 16 vCPUs (Intel Xeon).", "r²SCAN+U single point with band energies (12 atoms, 3×3×3 k-mesh, bands at 16 k-points, spin-polarised): 20 s on 4 vCPUs (AMD EPYC).", "r²SCAN+U+SOC single point with band energies (12 atoms, 3×3×3 k-mesh, bands at 16 k-points): 59 s on 16 vCPUs (Intel Xeon).", "Together these used 2.5 vCPU-hours."]}}